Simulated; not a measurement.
{"formula": "K3Ta2AsS11", "space_group": "Cc", "property": "the gap and the moments in a hybrid functional", "method": {"name": "a hybrid functional, starting from the crystal as relaxed in r²SCAN", "program": "dft", "settings": {"hybrid": "PBE0"}, "run_in": "PBE0", "as_run": ["The DFT code calculated the crystal as relaxed in r²SCAN, with no atom moved, in PBE0, which has 25% exact exchange at every range, with the rest of exchange and correlation from PBE."], "in_general": "Bands and any moments are made self-consistent in the hybrid from the ground state's magnetic order, with atoms held and without spin–orbit coupling. The less a crystal screens, the more exact exchange it needs. In our tests against 125 nonmagnetic solids' measured gaps, HSE06 was mostly nearer where PBE0 gave under 5 eV, which averaged 0.5 too wide. PBE0 was nearer above. Beyond 6.5 eV both fell short. The DFT code gives the levels and the moments, and our own scripts find the band edges among them."}, "notes": ["The DFT code calculated the crystal as relaxed in r²SCAN, with no atom moved, in PBE0, which has 25% exact exchange at every range, with the rest of exchange and correlation from PBE."], "structure": {"cell": {"a": 14.444, "b": 12.679, "c": 9.607, "beta": 99.81}, "sites": [["K", "4a", 0, 0.0661, 0], ["K", "4a", 0.1236, 0.413, 0.7592], ["K", "4a", 0.2455, 0.0709, 0.6598], ["Ta", "4a", 0.1998, 0.23, 0.2801], ["Ta", "4a", 0.3892, 0.2914, 0.098], ["As", "4a", 0.4626, 0.1496, 0.8344], ["S", "4a", 0.0368, 0.1667, 0.6865], ["S", "4a", 0.0974, 0.3024, 0.0721], ["S", "4a", 0.1176, 0.3488, 0.4263], ["S", "4a", 0.1327, 0.0803, 0.3324], ["S", "4a", 0.2048, 0.2047, 0.0263], ["S", "4a", 0.3028, 0.4562, 0.0386], ["S", "4a", 0.3077, 0.4066, 0.2444], ["S", "4a", 0.3315, 0.2506, 0.4795], ["S", "4a", 0.3668, 0.1666, 0.3103], ["S", "4a", 0.4001, 0.3104, 0.844], ["S", "4a", 0.4066, 0.0993, 0.0324]], "relaxed_in": "r²SCAN", "starting_structure": "a measured one from the Crystallography Open Database"}, "values": {"band_gap_by_PBE0_in_eV": 3.49}, "notes_on_the_results": {"notes": ["Band gap (PBE0): 3.49 eV, indirect, from the zone-boundary point k = (1, 0, 0) to a point near k = (0.86, 0, −0.58). At their nearest, the two edges' k-points lie 0.28 Å⁻¹ apart. The least direct gap is 3.57 eV, at a point near k = (0.2, 0.8, −0.37). r²SCAN's own gap is 2.13 eV, and its least direct gap is 2.21 eV. Here k is in the reciprocal axes of the conventional cell."]}, "run_times": {"this_calculation": ["PBE0 single point with band energies (34 atoms, 12 k-points, bands at 6 k-points): 66 s on 32 vCPUs (AMD EPYC)."]}}